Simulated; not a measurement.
{"formula": "Cd2SnO4", "space_group": "Pbam", "property": "relaxed structure and ground state", "method": {"name": "PBE", "program": "VASP 6.6.1", "in_general": "The crystal is relaxed with density functional theory in VASP, a plane-wave PAW code, using PBE, a GGA functional, with spin. DFT starts from a learned potential's guess (PET-MAD or PET-OMat) where that lies near the starting structure, and from the starting structure too where the guess goes far. A few collinear magnetic orders are tried wherever a moment survives, and the relaxation keeps the starting symmetry unless such an order lowers it. All this is at 0 K, for perfectly ordered crystals, without zero-point energy, spin–orbit coupling, a Hubbard U or long-range dispersion forces. VASP gives the energies, forces and stresses, and our own optimiser moves the atoms and the cell, with the stress corrected for the finite cutoff."}, "values": {"volume_Å3_per_atom": 13.2, "density_g_per_cm3": 7.32, "formation_energy_eV_per_atom": -1.307, "band_gap_eV": 0.42, "least_direct_gap_eV": 0.43, "magnetic_order": "none"}, "structure": {"cell": {"a": 5.644, "b": 10.107, "c": 3.24}, "sites": [["Cd", "4g", 0.0596, 0.3237, 0], ["Sn", "2b", 0, 0, 0.5], ["O", "4g", 0.236, 0.039, 0], ["O", "4h", 0.1346, 0.8083, 0.5]], "relaxed_in": "PBE", "starting_structure": "a measured one from the Crystallography Open Database", "before_relaxation": {"space_group": "Pbam", "cell": {"a": 5.546, "b": 9.888, "c": 3.193}, "sites": [["Cd", "4g", 0.058, 0.32, 0], ["Sn", "2b", 0, 0, 0.5], ["O", "4g", 0.21, 0.05, 0], ["O", "4h", 0.13, 0.81, 0.5]]}}, "measured": ["Measured at an unlisted temperature: a = 5.546 Å, b = 9.888 Å and c = 3.193 Å (Trömel, Zeitschrift für anorganische und allgemeine Chemie 371, 237, 1969; COD 1522049). The relaxed volume is 5.5% larger. In the measured cell, the relaxed fractional coordinates put every atom within 0.19 Å of its measured place."], "notes_on_the_results": {"notes": ["Relaxed Cd₂SnO₄: space group Pbam, 14 atoms in the primitive cell, 13.20 Å³ per atom, 7.32 g/cm³", "Neighbours: Cd has 6 O (1 at 2.29, 4 at 2.37 and 1 at 2.46 Å) [CdO₆ trigonal prism]. Sn has 6 O (2 at 2.08 and 4 at 2.13 Å) [SnO₆ octahedron, angles 81 to 99°]. O1 has 2 Sn at 2.13 Å and 2 Cd at 2.29 and 2.46 Å. O2 has 1 Sn at 2.08 Å and 4 Cd at 2.37 Å. The shortest Cd–Cd distance is 3.19 Å, Sn–Sn 3.24 Å and Cd–Sn 3.46 Å.", "DFT ends in this structure both from the starting structure and from a learned potential's guess.", "Formation energy: −1.307 eV per atom, from hcp Cd (space group P6_3/mmc), grey Sn (space group Fd-3m) and O₂ molecules.", "Magnetism: no moments survive from a start with parallel spins.", "Band gap (PBE): 0.42 eV, indirect, from the zone-boundary point k = (0, 0, 0.5) to Γ. The least direct gap is 0.43 eV, at Γ. Here k is in the reciprocal axes of the conventional cell."]}, "run_times": {"this_calculation": ["VASP, PBE single point, 5 runs (14 atoms): from 61 s (24 k-points, spin-polarised, light settings) to 95 s (112 k-points) on 16 vCPUs, summing to 6.5 min.", "The learned potential PET-OMat, finite-difference Hessian to precondition DFT's relaxation, 2 runs (14 atoms): 10 s each on 4 vCPUs (AMD EPYC).", "VASP, PBE relaxation, 2 runs (14 atoms): 2.0 min (24 k-points, 6 steps) and 3.1 min (60 k-points, 3 steps) on 16 vCPUs.", "VASP, PBE single point with band energies (14 atoms, 112 k-points, bands at 165 k-points): 5.1 min on 16 vCPUs (AMD EPYC).", "Together these used 4.5 vCPU-hours."]}}